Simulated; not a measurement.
{"formula": "CaMgP2Se6", "space_group": "R3", "property": "band gap under pressure", "method": {"name": "r²SCAN+rVV10, from cells of slightly less and more volume with the shape and atoms relaxed, at 0 K", "program": "dft", "known_error": "In our tests of r²SCAN on nine mostly stiff crystals without moments, the gap's dE/d ln V was on average 1.0 eV from the measured one and its dE/dP 7 meV per GPa, though a soft crystal's error per GPa can be many times that."}, "notes": ["Its molecules, chains or layers are only weakly bound to one another, so the modulus, and any slope per GPa, is rough.", "The remaining notes are on the crystal's structure and ground state.", "The gap in r²SCAN+rVV10 is typically 20 to 30% too narrow, by our tests."], "caution": "Some of these results are doubtful; see the notes after them.", "values": {"gap_slope_with_pressure_meV_per_GPa": -16.2, "gap_slope_with_log_volume_eV": 0.34, "least_direct_gap_slope_with_log_volume_eV": 0.29, "hydrostatic_bulk_modulus_GPa": 20.9}, "structure": {"cell": {"a": 6.579, "c": 20.338}, "sites": [["Ca", "3a", 0, 0, 0], ["Mg", "3a", 0, 0, 0.3408], ["P", "3a", 0, 0, 0.615], ["P", "3a", 0, 0, 0.7251], ["Se", "9b", 0.0044, 0.6327, 0.9175], ["Se", "9b", 0.0228, 0.3397, 0.4236]], "relaxed_in": "r²SCAN+rVV10", "starting_structure": "a calculated one from the Materials Project"}, "ground_state": {"method": "r²SCAN+rVV10", "program": "dft", "energy_above_hull_meV_per_atom": 28, "band_gap_eV": 2.48, "magnetic_order": "none"}, "notes_on_the_results": {"notes": ["With 2% less and more volume (steps of 0.02 in ln V), and the shape and atoms relaxed, the pressure changes by +0.46 and −0.37 GPa, which is a bulk modulus of 20.9 GPa. Each 1% of volume changes a by 0.14% and c by 0.71%.", "The r²SCAN+rVV10 gap changes by −7 meV when squeezed and by +7 meV when stretched, so dE/d ln V is 0.34 eV and dE/dP is −16.2 meV per GPa.", "The least direct gap changes by −6 meV when squeezed and by +6 meV when stretched, so its dE/d ln V is 0.29 eV and its dE/dP is −14.0 meV per GPa.", "A slope of under 1 eV in the volume is within the method's error, so even its sign is unsure."]}, "run_times": {"this_property": ["r²SCAN+rVV10 relaxation in a fixed cell, 5 runs (10 atoms, 196 k-points): from 10 s (1 step) to 25 s (5 steps) on 16 vCPUs (AMD EPYC), summing to 81 s.", "r²SCAN+rVV10 single point with band energies, 3 runs (10 atoms, 50 k-points, bands at 40 k-points): 16 to 20 s each on 4 vCPUs (AMD EPYC), summing to 54 s.", "Together these used 25 vCPU-minutes."]}}